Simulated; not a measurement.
{"formula": "KAlF4", "space_group": "P4/mbm", "property": "band gap", "method": {"name": "HSE06, without phonons or spin–orbit coupling, but for the values that name the coupling", "program": "dft"}, "structure": {"cell": {"a": 5.023, "c": 6.17}, "sites": [["K", "2c", 0, 0.5, 0.5], ["Al", "2a", 0, 0, 0], ["F", "4e", 0, 0, 0.2866], ["F", "4g", 0.1942, 0.6942, 0]], "relaxed_in": "r²SCAN", "starting_structure": "a measured one from the Crystallography Open Database"}, "values": {"band_gap_eV": 9.54, "gap_type": "indirect", "valence_top_at": "M", "conduction_bottom_at": "Γ", "least_direct_gap_eV": 9.57, "least_direct_gap_at": "Γ", "band_gap_with_spin_orbit_eV": 9.54}, "ground_state": {"method": "r²SCAN", "program": "dft", "energy_above_hull_meV_per_atom": 0, "band_gap_eV": 8.18, "magnetic_order": "none"}, "notes_on_the_results": {"notes": ["Spin–orbit coupling doesn't change the gap in r²SCAN on this structure, and so is taken not to change HSE06's."], "on_the_method": {"known_error": "In our tests on 19 halides to which it gave over 6 eV, HSE06 was 2 eV narrower than the measured gap on average."}}, "run_times": {"this_property": ["HSE06 single point (12 atoms, 32 k-points): 4 s on 16 vCPUs (AMD EPYC).", "r²SCAN+SOC single point with band energies (12 atoms, 64 k-points, with a search for the band edges over many further k-points): 5 s on 16 vCPUs (AMD EPYC).", "Together these used 2.4 vCPU-minutes.", "Of these, the runs added for a study of the band edges with spin–orbit coupling (methods run: r²SCAN+SOC) used 80 vCPU-seconds.", "A calculation may also rest on runs that weren't added for it."]}}